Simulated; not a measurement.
{"formula": "MnFe5Ge3", "space_group": "P-31m", "property": "magnetocrystalline anisotropy and orbital moments", "method": {"name": "r²SCAN with spin–orbit coupling, in the projected form, by second variation, summed by tetrahedra, without the spins' canting", "program": "dft", "known_error": "On 20 ferromagnetic metals in our tests, given their measured structures and orders, it had the measured easy direction for 16 and the anisotropy constant within a factor of two for 10, but another order can reverse its sign. r²SCAN has no unique form for spins that can tilt. On 60 random magnets with small cells, in the DFT code but with smearing, older PAW data and coarser k-meshes, the spin–orbit part in its multicollinear form, which we trust less, differed from the projected form's by a median of 21%, and had the other sign for 6."}, "notes": ["These values belong to the calculated collinear order, which may well not be the real one, and another order would have others.", "The anisotropy field is 2K/M, the magnetic hardness is √(K/μ₀M²), and the bound on the energy product is for a coercivity as large as that field.", "The anisotropy is for 0 K, and includes the dipolar energy. We haven't tested the orbital moments against measurements.", "The remaining notes are on the crystal's structure and ground state.", "r²SCAN puts the magnetic metals Cr, Fe and Co too low in energy beside many of their compounds, so one that has been made can seem unstable, most of all where that element is among its competing phases.", "r²SCAN can give a metal moments that are too large, or that the real one lacks, and can choose the wrong order."], "caution": "The crystal's structure or ground state is in some doubt; see the notes after the results.", "structure": {"cell": {"a": 7.124, "c": 5.147}, "sites": [["Mn", "1a", 0, 0, 0], ["Mn", "1b", 0, 0, 0.5], ["Fe", "2c", "1/3", "2/3", 0], ["Fe", "2d", "1/3", "2/3", 0.5], ["Fe", "6k", 0.3371, 0, 0.1997], ["Ge", "6k", 0.3334, 0, 0.7191]], "relaxed_in": "r²SCAN", "starting_structure": "a calculated one from the Alexandria database"}, "values": {"anisotropy_constant_MJ_per_m3": 0.13, "anisotropy_energy_meV_per_magnetic_atom": 0.015, "easy_axis": "c", "direction_is_clear_of_the_k_point_error": true, "anisotropy_field_T": 0.27, "magnetic_hardness_parameter": 0.34, "bound_on_the_energy_product_kJ_per_m3": 194, "spin_magnetisation_T": 1.17, "orbital_moments_μB": {"spins along c": {"Mn1": 0.019, "Mn2": 0.017, "Fe1": 0.046, "Fe2": 0.057, "Fe3": 0.048}, "spins along [1 −1 0]": {"Mn1": 0.015, "Mn2": 0.015, "Fe1": 0.047, "Fe2": 0.07, "Fe3": 0.056}}}, "ground_state": {"method": "r²SCAN", "program": "dft", "energy_above_hull_meV_per_atom": 106, "magnetic_order": "ferrimagnetic", "kind_of_order_is_decided_in_this_method": false}, "notes_on_the_results": {"notes": ["In the calculated order, spins are opposed in all of the Mn1–Mn2 pairs at 2.57 Å and in none of the Fe1–Fe3 pairs at 2.58 Å. An element's sites are numbered as they come in the structure. The real crystal's pattern can be another.", "Spin–orbit coupling is added to the collinear state by second variation. In r²SCAN the spin moments within atomic spheres are Mn1 3.03, Mn2 −3.43, Fe1 2.87, Fe2 2.69, Fe3 2.17, Ge −0.06 μB. The magnetic atoms are taken to be those of Mn1, Mn2, Fe1, Fe2 and Fe3.", "The easy axis is c. Spins at right angles to it, along [1 −1 0], cost 0.0149 meV per magnetic atom more, so K = 0.127 MJ/m³, to within about 0.023 from the k-points and how they are summed.", "In meV per magnetic atom, the energy along [1 −1 0] less that along c is made of +0.0301 from spin–orbit coupling in second variation with smearing, −0.0021 from removing the smearing and −0.0132 from the dipolar fields between the atoms (without a sample's shape). Half the change in each element's spin–orbit energy is Mn +0.0133, Fe +0.0260, Ge −0.0102. That splits what two elements cause together equally between them, and would add up to the first part if second order were exact.", "Orbital moments are means over a site's atoms, projected on orthogonalised (Löwdin) atomic orbitals, in second variation, and positive where parallel to the atom's spin.", "The dipolar part is summed over the spin density of the run without spin–orbit coupling. It leaves out each atom's field on itself, taking an atom to be all the points that lie nearest to it. With touching spheres as the atoms, it would be −0.0128 meV per magnetic atom, in place of −0.0132.", "In its projected form, r²SCAN sees the spin density only along the direction that is being tested, so a tilt of the spins away from that direction has no exchange field. Symmetry lets the spins cant when they lie along some of these directions. The projected form leaves out the energy of that canting, which can exceed the whole anisotropy, and reverse its sign.", "The finest k-mesh has 1,296 points. The directions' energies are summed on it by tetrahedra, which have no smearing but converge more slowly with the k-mesh. The density, the spin and orbital moments and the elements' shares have a Gaussian smearing of 0.1 eV. The PAW data and the cutoff, of 561 eV, are the defaults of the DFT code.", "The remaining notes are on the crystal's structure and ground state.", "The magnetic order is undecided, since the runs disagree on how the lowest states rank."]}, "run_times": {"this_property": ["r²SCAN single point (18 atoms, 162 k-points, spin-polarised): 71 s on 8 vCPUs (Intel Xeon).", "NumPy and SciPy, dipolar sum over the spin density: 18 s on 8 vCPUs (Intel Xeon).", "r²SCAN single point with force-theorem magnetic anisotropy, continued from the converged state (18 atoms, 162 k-points, 1,296-point k-mesh for the non-self-consistent bands, spin-polarised): 16 min on 8 vCPUs (Intel Xeon).", "Together these used 2.3 vCPU-hours."]}}